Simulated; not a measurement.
{"formula": "SnSe2", "space_group": "P-3m1", "property": "relaxed structure and ground state", "method": {"name": "optB86b-vdW", "program": "VASP 6.6.1", "in_general": "The crystal is relaxed with density functional theory in VASP, a plane-wave PAW code, using optB86b-vdW, a nonlocal van der Waals functional, with spin. DFT starts from a learned potential's guess (PET-MAD or PET-OMat) where that lies near the starting structure, and from the starting structure too where the guess goes far. A few collinear magnetic orders are tried wherever a moment survives, and the relaxation keeps the starting symmetry unless such an order lowers it. All this is at 0 K, for perfectly ordered crystals, without zero-point energy, spin–orbit coupling or a Hubbard U. VASP gives the energies, forces and stresses, and our own optimiser moves the atoms and the cell, with the stress corrected for the finite cutoff."}, "structure": {"cell": {"a": 3.857, "c": 6.106}, "sites": [["Sn", "1a", 0, 0, 0], ["Se", "2d", "1/3", "2/3", 0.2619]], "relaxed_in": "optB86b-vdW", "starting_structure": "a measured one from the Crystallography Open Database", "before_relaxation": {"space_group": "P-3m1", "cell": {"a": 3.811, "c": 6.136}, "sites": [["Sn", "1a", 0, 0, 0], ["Se", "2d", "1/3", "2/3", 0.249]]}}, "values": {"volume_Å3_per_atom": 26.23, "density_g_per_cm3": 5.84, "formation_energy_eV_per_atom": -0.345, "band_gap_eV": 0.35, "least_direct_gap_eV": 0.76, "magnetic_order": "none"}, "measured": ["Measured at an unlisted temperature: a = 3.811 Å and c = 6.136 Å (Liu and Chang, Journal of Alloys and Compounds, 1992; COD 1548807). The relaxed volume is 1.9% larger. In the measured cell, the relaxed fractional coordinates put every atom within 0.08 Å of its measured place."], "notes_on_the_results": {"notes": ["Relaxed SnSe₂: space group P-3m1, 3 atoms in the primitive cell, 26.23 Å³ per atom, 5.84 g/cm³", "Neighbours: Sn has 6 Se at 2.74 Å [SnSe₆ octahedron]. Se has 3 Sn at 2.74 Å. The shortest Sn–Sn distance is 3.86 Å.", "The strongest bonds, judged by their lengths, form layers, and the shortest contact between those is Se–Se at 3.66 Å.", "Formation energy: −0.345 eV per atom, from white Sn (space group I4_1/amd; optB86b-vdW puts this form 23 meV per atom lower than grey Sn) and trigonal Se (space group P3_121).", "Magnetism: no moments survive from a start with parallel spins.", "Band gap (optB86b-vdW): 0.35 eV, indirect, from a point near k = (0.08, 0.08, 0) to a point near k = (0, 0.44, 0.34). The least direct gap is 0.76 eV, at Γ. Here k is in the reciprocal axes of the conventional cell."]}, "run_times": {"this_calculation": ["VASP, optB86b-vdW single point (3 atoms, 75 k-points, spin-polarised, light settings): 24 s on 16 vCPUs (AMD EPYC).", "The learned potential PET-OMat, finite-difference Hessian to precondition DFT's relaxation, 3 runs (3 atoms): 8 to 10 s each on 4 vCPUs (Intel Xeon), summing to 26 s.", "VASP, optB86b-vdW relaxation, 3 runs (3 atoms): from 41 s (144 k-points, 3 steps) to 92 s (144 k-points, 4 steps) on 16 vCPUs, summing to 3.0 min.", "VASP, optB86b-vdW single point with band energies (3 atoms, 288 k-points, bands at 254 k-points): 50 s on 16 vCPUs (AMD EPYC).", "Together these used 70 vCPU-minutes."]}}